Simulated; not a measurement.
{"formula": "BaEuZnS3", "space_group": "Cmcm", "property": "electric field gradients and quadrupole couplings", "method": {"name": "r²SCAN+rVV10", "program": "dft", "known_error": "In our tests on 74 crystals, none a known magnet or with a U, 83 quadrupole couplings lay typically 10% from the measured ones, but small ones can be far off, and in four salts with nearly degenerate d orbitals Fe's Mössbauer splittings were mostly 1.6 to 3 times too large."}, "notes": ["The gradients are for atoms at rest. Vzz is the tensor's principal value of largest size. A coupling is the size of eQVzz/h, for the isotope's tabulated quadrupole moment Q (Stone, IAEA, INDC(NDS)-0833, 2021). A site's number counts its element's sites in the structure's order.", "Spin–orbit coupling is left out, which can move the gradients at and beside Eu. In our tests it moved some heavy elements' by next to nothing, and Bi's in Bi₂Se₃ by over half.", "We haven't compared a gradient at Eu with measurement, so the known error doesn't cover it.", "The gradients are those of the magnetic state, whose order, uneven filling of the orbitals or slight distortion can give a site a gradient or an asymmetry that the structure's symmetry forbids. Where it makes a site's atoms differ, the largest is given. An NQR line leaves out the hyperfine field of that order, which would split it.", "The remaining notes are on the crystal's structure and ground state.", "r²SCAN can make the volume of a compound of divalent Eu 5% too small."], "caution": "Some of these results are doubtful; see the notes after them.", "values": {"sites": {"Ba": {"Vzz_1e21_V_per_m2": -3.65, "asymmetry": 0.46, "isotope": "137Ba", "quadrupole_coupling_size_MHz": 20.8, "highest_NQR_line_MHz": 10.8}, "Eu": {"Vzz_1e21_V_per_m2": -2.72, "asymmetry": 0.45, "isotope": "151Eu", "quadrupole_coupling_size_MHz": 59.4, "highest_NQR_line_MHz": 17.2}, "Zn": {"Vzz_1e21_V_per_m2": -4.38, "asymmetry": 0.51, "Vzz_axis": "along c", "isotope": "67Zn", "quadrupole_coupling_size_MHz": 12.9, "highest_NQR_line_MHz": 3.7}, "S1": {"Vzz_1e21_V_per_m2": 7.85, "asymmetry": 0.83, "isotope": "33S", "quadrupole_coupling_size_MHz": 13.2, "highest_NQR_line_MHz": 7.31}, "S2": {"Vzz_1e21_V_per_m2": 7.51, "asymmetry": 0.13, "isotope": "33S", "quadrupole_coupling_size_MHz": 12.6, "highest_NQR_line_MHz": 6.32}}}, "structure": {"cell": {"a": 4.116, "b": 13.557, "c": 10.85}, "sites": [["Ba", "4c", 0, 0.2558, 0.25], ["Eu", "4a", 0, 0, 0], ["Zn", "4c", 0, 0.5361, 0.25], ["S", "4c", 0, 0.9351, 0.25], ["S", "8f", 0, 0.3627, 0.5783]], "relaxed_in": "r²SCAN+rVV10", "starting_structure": "a calculated one from the Open Quantum Materials Database"}, "ground_state": {"method": "r²SCAN+rVV10", "program": "dft", "energy_above_hull_meV_per_atom": 46, "magnetic_order": "antiferromagnetic", "kind_of_order_is_decided_in_this_method": false}, "notes_on_the_results": {"notes": ["At Ba, Eu, S1 and S2, a coarser mesh of k-points may change the gradient by up to a quarter, or by 0.04 × 10²¹ V/m² where it is small.", "Where the asymmetry is near 1, Vzz's sign and axis say little.", "The remaining notes are on the crystal's structure and ground state.", "The magnetic order is undecided, since the lowest states are too close to rank with confidence.", "r²SCAN puts europium's filled 4f states too high, which often closes a gap. In that functional the crystal's electrons nearly fill whole bands, so the real one may well be a semiconductor.", "r²SCAN+rVV10 can choose the wrong magnetic order in a metal."]}, "run_times": {"this_property": ["r²SCAN+rVV10 single point with electric field gradients, 2 runs (12 atoms, spin-polarised): 69 s (288 k-points) and 2.3 min (648 k-points) on 16 vCPUs (Intel Xeon)."]}}